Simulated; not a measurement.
{"formula": "CaLaY2As4", "space_group": "P2/m", "property": "relaxed structure and formation energy", "method": {"name": "r²SCAN+rVV10", "program": "dft"}, "notes": ["A learned potential took the relaxation's first steps, and DFT finished it. No distortion of lower symmetry was looked for, except any that an order of spins or orbitals brings, so the crystal may be unstable against one.", "The hull is built from a list of measured and predicted phases of these elements, in the same method. Most of those were relaxed by a learned potential and then loosely by DFT, which in a few left the potential's cell as it was.", "In our tests the cohesive energies of 22 transition metals missed by 0.4 eV per atom on average, and a compound carries its elements' errors in proportion.", "The states at the Fermi level are averaged over about 0.1 eV.", "A label such as Y1 counts that element's sites, in the structure's order.", "Our list of phases has no other structure of this formula, so none was compared."], "structure": {"cell": {"a": 7.222, "b": 4.197, "c": 7.337, "beta": 109.31}, "sites": [["Ca", "1a", 0, 0, 0], ["La", "1e", 0.5, 0.5, 0], ["Y", "1f", 0, 0.5, 0.5], ["Y", "1g", 0.5, 0, 0.5], ["As", "2m", 0.2437, 0, 0.7362], ["As", "2n", 0.2532, 0.5, 0.263]], "relaxed_in": "r²SCAN+rVV10", "before_relaxation": {"source": "a calculated one from the Alexandria database", "space_group": "P2/m", "cell": {"a": 7.264, "b": 4.217, "c": 7.373, "beta": 109.24}, "sites": [["Ca", "1a", 0, 0, 0], ["La", "1e", 0.5, 0.5, 0], ["Y", "1f", 0, 0.5, 0.5], ["Y", "1g", 0.5, 0, 0.5], ["As", "2m", 0.2443, 0, 0.7367], ["As", "2n", 0.2538, 0.5, 0.2628]]}}, "values": {"formation_energy_eV_per_atom": -1.625, "energy_above_hull_meV_per_atom": 72, "cohesive_energy_eV_per_atom": 5.05, "band_gap_eV": 0.0, "states_at_fermi_level_per_eV_per_atom": 0.47, "unenhanced_sommerfeld_coefficient_mJ_per_K2_per_mol_of_atoms": 1.11, "density_g_per_cm3": 5.19, "volume_Å3_per_atom": 26.23, "magnetic_order": "none", "dimensions_of_bonding": 3, "is_polar": false, "nearest_neighbours_Å": {"Y–As": 2.91, "Ca–As": 3.02, "La–As": 3.03}, "neighbours": {"Ca": "6 As at 3.02 Å [CaAs₆ octahedron]", "La": "6 As at 3.03 Å [LaAs₆ octahedron]", "Y1": "6 As at 2.91 Å [YAs₆ octahedron]", "Y2": "6 As at 2.92 Å [YAs₆ octahedron]", "As1": "3 Y (2 at 2.91 and 1 at 2.92 Å), 1 Ca at 3.02 Å and 2 La at 3.03 Å", "As2": "3 Y (1 at 2.91 and 2 at 2.92 Å), 2 Ca at 3.02 Å and 1 La at 3.03 Å"}, "lowest_mixture_of_other_formulas": [{"formula": "YAs", "space_group": "Fm-3m", "share_of_atoms": 0.5, "formation_energy_eV_per_atom": -1.831, "structure_is_from": "the Materials Project"}, {"formula": "CaAs", "space_group": "P-62m", "share_of_atoms": 0.25, "formation_energy_eV_per_atom": -1.292, "structure_is_from": "the Materials Project"}, {"formula": "LaAs", "space_group": "Fm-3m", "share_of_atoms": 0.25, "formation_energy_eV_per_atom": -1.834, "structure_is_from": "the Materials Project"}], "energy_above_that_mixture_meV_per_atom": 72}, "notes_on_the_results": {"notes": ["Through its 6 As, Ca shares edges with 2 Ca, 4 La and 6 Y, and corners with 6 Y. Through its 6 As, La shares edges with 4 Ca, 2 La and 6 Y, and corners with 6 Y. Through its 6 As, Y1 shares edges with 4 Ca, 2 La and 6 Y, and corners with 6 La. Through its 6 As, Y2 shares edges with 2 Ca, 4 La and 6 Y, and corners with 6 Ca.", "The formation energy is relative to fcc Ca, double hcp La, hcp Y (ferromagnetic in r²SCAN+rVV10, unlike the real metal; the moments lower that metal by about 40 meV per Y atom) and grey As.", "No lower state came from starting with parallel or opposed spins."], "on_the_method": {"known_error": "On compounds with a large volume per atom in our tests, it missed measured formation enthalpies by 0.06 eV per atom and volumes by 1.7% on average. Its competing phases and elements may have used any of our builds. Put on one zero, their energies agreed within 0.13 meV per atom in nine of ten, but about one magnetic run in fifty ended in another state."}}, "run_times": {"relaxation_and_ground_state": ["The learned potential PET-MAD, first guess at the structure, which DFT may not use (8 atoms): 14 s on 4 vCPUs (AMD EPYC).", "r²SCAN+rVV10 single point, 4 runs (8 atoms): from 12 s (144 k-points, light settings) to 15 s (192 k-points, light settings) on 4 vCPUs (AMD EPYC), summing to 56 s.", "r²SCAN+rVV10 single point, 9 runs: from 7 s (8 atoms, 144 k-points, spin-polarised, light settings) to 19 s (16 atoms, 96 k-points, spin-polarised, light settings) on 16 vCPUs (AMD EPYC), summing to 1.9 min.", "r²SCAN+rVV10 relaxation (8 atoms, 200 k-points, 4 steps): 12 s on 16 vCPUs (AMD EPYC).", "r²SCAN+rVV10 single point with band energies (8 atoms, 240 k-points, bands at 299 k-points): 13 s on 16 vCPUs (AMD EPYC).", "Together these used 41 vCPU-minutes."]}}